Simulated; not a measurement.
{"property": "capture of carriers at a defect's level", "host": "wurtzite AlN", "formula": "AlN", "space_group": "P6_3mc", "defect": "C on a site of Al", "symbol": "C_Al", "level": "(0/-1)", "series": ["Capture at the levels of C_Al in wurtzite AlN", "Capture at the (0/-1) level of C_Al in wurtzite AlN, alone and with a neighbouring defect", "Capture at the (0/-1) level of defects on a site of Al in wurtzite AlN", "Capture at the (0/-1) level of C on a cation's site, in several hosts"], "method": "Every value is calculated by DFT, and not measured, in our plane-wave PAW DFT code. Each is under its method's name: the screened hybrid HSE06; DD-r²SCAN, which is r²SCAN with a share of 1/ε∞ = 0.236 of unscreened exact exchange; the middle-range hybrid HISS; or plain r²SCAN, whose gap is too narrow. The cell has 160 sites, on r²SCAN's lattice, with one mean-value k-point and smooth cutoffs centred on 480 eV (HSE06 and HISS) and 510 eV (DD-r²SCAN and r²SCAN). Each charge's start came from a search of many sites, shapes and spins in r²SCAN and HSE06. HSE06 relaxed those starts. To find two states that a downhill path joins, one charge's structure is then given the other charge and relaxed. Each method relaxed both states at those spins, and followed each along the line through the minima, with closed shells kept unpolarised. Lower electronic states were searched for at both minima's structures, and not at the other points. The points take a looser SCF tolerance than the default, which moved a test's energy by under 0.2 meV. Where the carrier leaves its orbital on the defect, the difference of the two curves is extended as a straight line. Levels have Kumagai and Oba's correction (Phys. Rev. B 89, 195205), and count from that method's own band edges. The ions beyond the cell are added, as a second vibration that a point charge displaces, to the relaxation energies, Huang–Rhys factors, light, barriers and cross-sections. Cross-sections follow Alkauskas, Yan and Van de Walle (Phys. Rev. B 90, 075202), on each method's anharmonic curves. All take HSE06's electron–phonon coupling with the bands within 26 meV of the edge, uncorrected for the cell's charge, and a point charge's Sommerfeld factor at HSE06's harmonic mean mass. That analysis is by our own code. There is no spin–orbit coupling, dispersion term, vibrational entropy or narrowing of the gap by vibrations.", "lab_check": {"result": "This kind missed most of the marks that were set before it was compared with measurements. Only its levels passed. The figures are HSE06's, mostly for Si, Ge and GaN, and no gate oxide or silicon nitride was checked.", "levels": "Passed in HSE06 and DD-r²SCAN, and missed in the other two. 55 of 57 were found, and missed by 0.13 eV on average (10% of the gap), and by up to 0.67. DD-r²SCAN's missed by 0.13, HISS's by 0.18 and r²SCAN's by 0.28. Differences within a host missed by 0.14 eV, which is 90% of their mean size, though those over 0.2 eV had the right sign in 93% of pairs. The only three in oxides (Ga₂O₃ and ZnO) were all about 0.4 eV too shallow (34 to 71% of their depth). HSE06's gaps of GaN and AlN are 8% too narrow, and the other hybrids' 5 to 16% too wide. Oxides' gaps may be further off.", "relaxation_energies": "Missed. 20 were too large by 0.17 eV on average (53% of the measured mean), as an offset and not a factor, and the other hybrids' were larger still. In GaN about 0.07 eV of that comes from how the measured ones are defined. Changes within a host were good to 28%, and those over 0.1 eV had the right sign in 96% of pairs. Ten phonon energies were 37% too low, largely as they leave out the ions beyond the cell.", "light": "Missed. All 16 energies were too low, by 0.45 eV on average (17%; DD-r²SCAN's missed by 12% and HISS's by 11%) and by up to 1.3 in ZnO, though changes over 0.2 eV within a host all had the right sign. Ten widths in GaN were within 11% on average, but their order was unreliable.", "cross_sections": "Missed badly. 30 of 44 got a value. The 16 that release under three times their relaxation energy were off by a median factor of 10, and by up to 10⁵. The other 14 were off by a median factor of about 6,000, and by up to 10¹⁰ or more, nearly all too low, as were all 7 at attractive centres.", "barriers": "Missed. The cross-sections' own had a value for only 11, which missed by 0.02 eV on average, or as much as their size. Of the 16 classical barriers on the curves, 8 were under 0.1 eV, and the rest were 0.12 to 2.3 eV. So a high barrier or a small cross-section here doesn't show that the real capture is slow."}, "known_error": "A random sample, of 69 levels of 25 defects, was repeated in HSE06 in a cell about twice as large, at one k-point. In gaps over 2 eV the levels moved by 0.3% of the gap on average, the relaxation energies by 1.5% of their mean and the barriers by 5% of theirs. In narrower gaps those were 1.3%, 7% and 27%, the last mostly in a few cases. Cross-sections typically moved under twofold, but at worst by over 10⁵ (in Ge). By the later, fuller set of those repeats, about one in nine distances between the minima, and one in seven Huang–Rhys factors, moved by 10% or more. Searching 26 crossings in all coordinates changed their barriers by about 20% of their mean, and lowered 5 by over 0.1 eV. In a small cell, VASP's HSE06 repeated 172 sums of the two relaxation energies to 0.3% of their mean in the wider gaps, and to 0.5% in the narrower. In one more it ended in another electronic state, and was 55% higher. A barrier that rests on an extended curve is rough. Searching 47 defects again, with three times the random moves, found a state that was over 0.1 eV lower at 5 of their 154 stable charges (3%), all in oxides.", "definitions": "Q is the mass-weighted distance along the straight line from the higher charge's minimum (x = 0) to the lower's (x = 1). A charge's relaxation energy is its energy at the other's structure above its own minimum. Its phonon energy is from the cell's curvature along Q about that minimum, and its Huang–Rhys factor counts the phonons in its relaxation. A barrier on the curves is the least classical energy at which the two states meet, with the carrier at its band's edge. Tunnelling or a crossing off the line can make a real activation energy far lower, and a repulsive centre's field adds to it. Marcus's is (released − λ)²/4λ, for the mean relaxation energy λ, where the two are within twofold. A capture is inverted if it releases more than the final charge's relaxation energy. Light's energies are vertical ones, between the level and that band's edge. They're given where they lie in the gap and both charges keep the carrier on the defect, and don't show that it glows. A width is at half height, for a Gaussian. It takes one vibration along the line for all those in the cell, and so is narrower than they would give wherever soft and stiff ones both take part. A cross-section is for direct capture by many phonons alone, into one final structure, and is the coefficient over √(3kT/m), with the density-of-states mass. It leaves out capture through excited or hydrogen-like states, other vibrations, Auger capture and light, so a real one can be far larger. The carrier is taken to be in its band, though many oxides trap holes by themselves. A host's atom between the sites, with an empty site beside it, has sometimes just swung aside by about 1 Å, with its bonds whole. A small v is a vacancy.", "notes_with_values_in_HSE06_unless_they_name_another_method": ["Some of these results are doubtful; see the notes after them."], "band_gap_eV": {"HSE06": 5.59, "DD-r²SCAN": 6.65, "HISS": 6.62, "r²SCAN": 4.91}, "level_above_valence_band_eV": {"HSE06": 4.02, "DD-r²SCAN": 4.62, "HISS": 4.62, "r²SCAN": 3.47}, "distance_between_the_minima_u½Å": {"HSE06": 1.82, "DD-r²SCAN": 1.9, "HISS": 1.87, "r²SCAN": 1.92}, "longest_move_of_an_atom_Å": {"HSE06": 0.34, "DD-r²SCAN": 0.36, "HISS": 0.35, "r²SCAN": 0.37}, "part_of_each_relaxation_energy_from_ions_beyond_the_cell_eV": 0.2, "states": [{"charge": 0, "net_spin_μB": 1, "structure_in_HSE06": "One C lies 0.64 Å from a 4-fold site of Al, with 3 N at 1.48 Å.", "relaxation_energy_eV": {"HSE06": 1.67, "DD-r²SCAN": 1.81, "HISS": 1.83, "r²SCAN": 1.69}, "phonon_energy_meV": {"HSE06": 48, "DD-r²SCAN": 46, "HISS": 48, "r²SCAN": 45}, "Huang_Rhys_factor": {"HSE06": 33.0, "DD-r²SCAN": 37.0, "HISS": 36.0, "r²SCAN": 35.0}}, {"charge": -1, "net_spin_μB": 0, "structure_in_HSE06": "One C lies 0.97 Å from a 4-fold site of Al, with 3 N at 1.56 to 1.57 Å and 2 Al at 2.22 to 2.24 Å.", "relaxation_energy_eV": {"HSE06": 1.53, "DD-r²SCAN": 1.74, "HISS": 1.72, "r²SCAN": 1.63}, "phonon_energy_meV": {"HSE06": 77, "DD-r²SCAN": 80, "HISS": 80, "r²SCAN": 78}, "Huang_Rhys_factor": {"HSE06": 19.0, "DD-r²SCAN": 21.0, "HISS": 21.0, "r²SCAN": 20.0}}], "electron_capture": {"reaction": "C_Al(0) + e⁻ → C_Al(-1)", "centre": "neutral", "energy_released_eV": {"HSE06": 1.57, "DD-r²SCAN": 2.03, "HISS": 2.0, "r²SCAN": 1.44}, "barrier_on_the_curves_eV": {"HSE06": 0.0, "DD-r²SCAN": 0.02, "HISS": 0.02, "r²SCAN": 0.01}, "Marcus's_barrier_eV": {"HSE06": 0.0, "DD-r²SCAN": 0.01, "HISS": 0.01, "r²SCAN": 0.01}, "emitted_light_eV": {"DD-r²SCAN": 0.29, "HISS": 0.28}, "absorbed_light_that_frees_the_carrier_eV": {"HSE06": 3.25, "DD-r²SCAN": 3.83, "HISS": 3.83, "r²SCAN": 3.13}, "direct_multiphonon_cross_section_at_300_K_cm²": {"HSE06": 5.7e-15, "DD-r²SCAN": 4.1e-15, "HISS": 4e-15, "r²SCAN": 4.4e-15}, "its_range_among_the_hybrids_in_decades": 0.2, "in_HSE06": {"coupling_eV_per_u½Å": 0.039, "coupling_taken_at": "C_Al(-1)", "Sommerfeld_factor_at_300_K": 1.0, "coefficient_at_300_K_cm³_per_s": 1.2e-07, "cross_section_cm²": {"150 K": 8.7e-15, "450 K": 4.3e-15}, "its_activation_energy_near_300_K_eV": -0.02}}, "hole_capture": {"reaction": "C_Al(-1) + h⁺ → C_Al(0)", "centre": "attractive", "energy_released_eV": {"HSE06": 4.02, "DD-r²SCAN": 4.62, "HISS": 4.62, "r²SCAN": 3.47}, "barrier_rests_on_an_extended_curve_in": "HSE06, DD-r²SCAN, HISS and r²SCAN", "barrier_on_the_curves_eV": {"r²SCAN": "0.6 to 1.1, by where the extension begins"}, "Marcus's_barrier_eV": {"HSE06": 0.91, "DD-r²SCAN": 1.15, "HISS": 1.14, "r²SCAN": 0.49}, "emitted_light_eV": {"HSE06": 2.35, "DD-r²SCAN": 2.81, "HISS": 2.79, "r²SCAN": 1.77}, "its_width_at_0_K_eV": {"HSE06": 0.82, "DD-r²SCAN": 0.86, "HISS": 0.88, "r²SCAN": 0.8}, "absorbed_light_that_frees_the_carrier_eV": {"HSE06": 5.55, "DD-r²SCAN": 6.36, "HISS": 6.34}, "doubts_on_the_cross_section": "An attractive centre often captures much faster through its hydrogen-like states.", "direct_multiphonon_cross_section_at_300_K_cm²": {"HSE06": 3.1e-20, "DD-r²SCAN": 1.1e-22, "HISS": 5.4e-22}, "its_range_among_the_hybrids_in_decades": 2.4, "in_HSE06": {"coupling_eV_per_u½Å": 0.027, "coupling_taken_at": "C_Al(0)", "Sommerfeld_factor_at_300_K": 16.0, "coefficient_at_300_K_cm³_per_s": 2.9e-13, "cross_section_cm²": {"150 K": 3.4e-20, "450 K": 6.8e-20}, "its_activation_energy_near_300_K_eV": 0.03}}, "agreement_between_methods": {"the_level_lies": {"in the gap's upper half": "HSE06, DD-r²SCAN, HISS and r²SCAN"}, "the_lower_barrier_on_the_curves_is": {"the electron's": "HSE06, DD-r²SCAN and HISS"}, "the_electron's_capture_is": {"inverted": "HSE06, DD-r²SCAN and HISS", "not inverted": "r²SCAN"}, "the_hole's_capture_is": {"inverted": "HSE06, DD-r²SCAN, HISS and r²SCAN"}, "range_of_λ_among_the_hybrids_as_percent_of_its_mean": 10}, "atoms_in_HSE06": {"orbital_that_takes_the_carrier": "By Löwdin's projections at x = 0.5 and one k-point, which can make like atoms differ, it has 52% on C1 (mostly p), 7% on N2 (mostly p) and 6% on N3 (mostly p), and 1% on the half of the atoms that is furthest from the defect.", "bonds_and_near_distances_that_change_most_Å_from_0_to_-1": ["Al1–C1 2.611 → 2.218", "Al2–C1 2.624 → 2.239", "N5–Al2 1.888 → 1.978", "N2–C1 1.484 → 1.573", "N3–C1 1.485 → 1.573", "Al1–N4 1.878 → 1.966"], "columns": "atom | place at x = 0, in Å from the defect's middle | move to x = 1, in Å | moments at x = 0 and 1, in μB | Bader charges likewise", "nearest_atoms": ["C1 | 0.00 0.00 0.00 | 0.29 0.16 0.07 | 0.50 0.00 | 0.84 0.21", "N1 | -0.39 -0.22 1.41 | 0.02 0.01 0.03 | 0.06 0.00 | -1.94 -1.99", "N2 | 0.88 -0.99 -0.68 | -0.01 -0.07 -0.06 | 0.07 0.00 | -1.94 -1.99", "N3 | -0.41 1.25 -0.68 | -0.06 0.03 -0.05 | 0.07 0.00 | -1.94 -1.99", "Al1 | 2.59 -0.24 -0.18 | -0.13 0.05 0.03 | 0.04 0.00 | 2.48 2.48", "Al2 | 1.09 2.38 -0.19 | -0.01 -0.14 0.03 | 0.04 0.00 | 2.48 2.48", "N4 | 4.09 -1.19 -0.80 | -0.04 0.02 0.02 | 0.01 0.00 | -2.48 -2.48", "N5 | 1.04 4.16 -0.81 | 0.00 -0.04 0.02 | 0.01 0.00 | -2.48 -2.48"]}, "curves_in_HSE06": {"columns": "x | Q in u½Å | the cell's energy in eV above its own minimum, of C_Al(0) | of C_Al(-1). Brackets mark a point that the curve leaves out, as one charge's electrons are changing their state there or before it, and a dash one that wasn't obtained.", "points": ["-1.44 | -2.62 | 2.610 | –", "-1.13 | -2.05 | 1.438 | (3.579)", "-0.83 | -1.52 | 0.698 | 2.813", "-0.36 | -0.66 | 0.110 | 1.941", "0.00 | 0.00 | 0.000 | 1.332", "0.25 | 0.45 | 0.062 | 0.888", "0.50 | 0.91 | 0.288 | 0.460", "0.75 | 1.36 | 0.745 | 0.131", "1.00 | 1.82 | 1.473 | 0.000", "1.27 | 2.30 | (2.527) | 0.181", "1.48 | 2.69 | (3.322) | 0.619", "1.70 | 3.10 | – | 1.415", "1.94 | 3.52 | – | 2.615"]}, "host_crystal": {"primitive_cell_Å": ["3.1071 0.0000 0.0000", "-1.5536 2.6908 0.0000", "0.0000 0.0000 4.9789"], "supercell_matrix": [[-4, 0, 0], [1, -2, 2], [2, 5, 0]], "nearest_image_Å": 12.4, "means_over_directions_in_r²SCAN": {"optical_permittivity": 4.24, "static_permittivity": 8.23, "mean_longitudinal_optical_phonon_meV": 113}, "masses_of_one_band_and_valley_in_HSE06": {"electron": {"density_of_states": 0.3, "harmonic_mean": 0.3}, "hole": {"density_of_states": 1.6, "harmonic_mean": 0.64}}}, "notes_on_the_results": {"notes_with_values_in_HSE06_unless_they_name_another_method": ["In r²SCAN the range of the hole's barrier includes an extension from a point at which two orbitals seem to mix, which tends to be too high."]}, "run_times": ["HSE06 relaxation and search for lower electronic states in our DFT code, 3 runs (160 atoms): 15 to 31 s each on one H100.", "HSE06 in our DFT code: both charges' relaxations, the points of both curves, and the searches for lower electronic states (160 atoms): 98 s on one H100.", "HSE06 relaxation of the perfect supercell, and band edges in the primitive cell, in our DFT code (160 atoms): 16 s on one H200.", "HSE06 electron–phonon couplings with the band edges in our DFT code (160 atoms): 87 s on one H100.", "DD-r²SCAN in our DFT code: both charges' relaxations, the points of both curves, and the searches for lower electronic states (160 atoms): 131 s on one H100.", "DD-r²SCAN relaxation of the perfect supercell, and band edges in the primitive cell, in our DFT code (160 atoms): 17 s on one H200.", "HISS in our DFT code: both charges' relaxations, the points of both curves, and the searches for lower electronic states (160 atoms): 140 s on one H100.", "HISS relaxation of the perfect supercell, and band edges in the primitive cell, in our DFT code (160 atoms): 34 s on one H200.", "r²SCAN in our DFT code: both charges' relaxations, the points of both curves, and the searches for lower electronic states (160 atoms): 430 s on 32 vCPUs (AMD EPYC 9755).", "r²SCAN relaxation of the perfect supercell, and band edges in the primitive cell, in our DFT code (160 atoms): 12 s on one H200."]}